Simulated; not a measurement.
{"formula": "In2WO6", "space_group": "P2/c", "property": "refractive index and optical absorption", "method": {"name": "r²SCAN by independent particles, moved to HSE06's gap, without excitons, local fields, phonons or spin–orbit coupling", "program": "dft", "known_error": "In our tests on 54 crystals with direct gaps over 1.2 eV, it missed the refractive index measured below the gap by 3% on average, while Abbe numbers were about a quarter too high, and absorption near the edge was often only half the measured."}, "notes": ["If p, d or f levels of W form a band edge, spin–orbit coupling mixes them, which can brighten a weak or forbidden transition, though not one that parity forbids, and can shrink the spread between polarisations.", "The onsets share the error of HSE06's gap. In our tests on 25 oxides of early transition metals to which it gave 2 to 4 eV, HSE06 missed the measured gap, mostly an edge of absorption, by 0.4 eV on average, and was usually too wide.", "Coordinates of k are in the reciprocal axes of the conventional cell.", "The remaining notes are on the crystal's structure and ground state.", "The gap in r²SCAN is typically 20 to 30% too narrow, by our tests."], "structure": {"cell": {"a": 7.364, "b": 5.119, "c": 11.677, "beta": 97.7}, "sites": [["In", "2e", 0, 0.2087, 0.25], ["In", "2f", 0.5, 0.2808, 0.25], ["In", "4g", 0.2677, 0.2646, 0.8952], ["W", "4g", 0.2352, 0.2301, 0.6036], ["O", "4g", 0.0018, 0.0914, 0.6172], ["O", "4g", 0.1634, 0.3892, 0.4677], ["O", "4g", 0.1919, 0.484, 0.7259], ["O", "4g", 0.2909, 0.0114, 0.2655], ["O", "4g", 0.3416, 0.0656, 0.0556], ["O", "4g", 0.4696, 0.4099, 0.6252]], "relaxed_in": "r²SCAN", "starting_structure": "a calculated one from the Alexandria database"}, "values": {"refractive_index_at_long_wavelengths": 2.15, "electronic_permittivity": 4.6, "refractive_index_at_589_nm": 2.21, "refractive_index_at_589_nm_by_polarisation": {"at 25° from c": 2.15, "along b": 2.22, "at 18° from a": 2.26}, "birefringence_at_long_wavelengths": 0.093, "birefringence_at_589_nm": 0.109, "abbe_number": 24, "onset_of_direct_absorption_at_1_per_μm_eV": 4.22, "onset_above_band_gap_eV": 0.33, "onset_of_direct_absorption_at_10_per_μm_eV": 4.72, "direct_absorption_at_589_nm_per_μm": 0, "efficiency_of_an_ideal_solar_cell_0.5_μm_thick_by_direct_absorption_percent": 0.0}, "ground_state": {"method": "r²SCAN", "program": "dft", "energy_above_hull_meV_per_atom": 22, "magnetic_order": "none"}, "notes_on_the_results": {"notes": ["Every transition is moved up by 1.03 eV, which makes the least direct gap 4.09 eV, as in HSE06. The band gap in HSE06 is 3.88 eV, and without phonons nothing is absorbed between the two.", "The transition across r²SCAN's least direct gap, at a point near k = (0.34, 0, −0.1), is weak: its Kane energy 2|p|²/m is 0.02 eV, as a mean over polarisations. The first transition at that point whose mean Kane energy is 1 eV or more lies 1.24 eV higher.", "Some polarisation reaches 1 per μm at 4.19 eV, and at 4.28 eV all of them do, a spread of 0.09 eV. The first polarisation lies at 32° from c and the last along b, 90° apart.", "Up to 11 eV, the mean ε₂, smoothed by 0.1 eV, has peaks of 7.3 at 5.9 eV and 3.9 at 9.4 eV.", "The remaining notes are on the crystal's structure and ground state.", "The crystal lies 22 meV per atom above another structure of this formula, one built by analogy with a form of Fe₂WO₆, in space group Pbcn."]}, "run_times": {"this_property": ["HSE06 single point with band energies (36 atoms, 30 k-points, bands at 7 k-points): 53 s on 16 vCPUs (AMD EPYC).", "r²SCAN single point with independent-particle optics (36 atoms, 48 k-points, 24-point k-mesh for the optics, 270 bands, k·p interpolation between the k-points): 42 s on 16 vCPUs (AMD EPYC).", "r²SCAN single point with independent-particle optics (36 atoms, 48 k-points, 1 k-point for the optics, 74 empty bands): 23 s on 16 vCPUs (AMD EPYC).", "Together these used 31 vCPU-minutes."]}}